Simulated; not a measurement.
{"step": "Ti(CH3)2Cp2* → Ti(cyclo[CCHCHCHCH])(CH3)2(Cp)* + H*", "abbreviations": {"Cp": "cyclopentadienyl, C5H5"}, "face": "Ti₅Si₃(0001)", "about": "Part of a network of reactions for the thermal atomic layer deposition of Ti5Si3 on itself. The slab was cut from the crystal at rev-vdW-DF2's lattice (a = 7.444, c = 5.105 Å), and is 7.7 Å thick, with its lowest 53% of atoms held and Si and Ti outermost. In rev-vdW-DF2 it had the lowest surface energy of 13 endings of 3 low-index faces that aren't polar, each in its smallest cell, at chemical potentials midway between those of the film's equilibria with its two neighbouring solids. It's a magnet in rev-vdW-DF2, with up to 0.3 μB on an atom, and the learned potentials that proposed its structures take no spin. In rev-vdW-DF2's tests of this slab with Cl, CO and an adatom, a finer k-mesh than the energies' moved an energy of adsorption by up to 0.005 eV (0.2%), and more held layers by 0.08 eV (3.8%), where the percentages are of those energies' mean size. The moments lie in the slab's held underside, and the calculated crystal has none. They vary by a few μB a cell with the method and the k-mesh, at little cost in energy. r²SCAN+rVV10 would make the clean slab a stronger magnet, and 10 meV an atom lower than without spin, but that state isn't used.", "method": "Plane-wave PAW DFT in our DFT code. rev-vdW-DF2 made the structures and vibrations, from starts that learned potentials proposed, and r²SCAN+rVV10, optB88-vdW and RPBE are single points on those structures. optB88-vdW is close kin to rev-vdW-DF2, so their agreement shows little, and RPBE has no dispersion, so it binds large fragments too weakly. A star marks what is adsorbed. Each fragment is alone in its cell on a clean face, where a film that grows is crowded and rough. Energies are electronic, with no zero-point energy unless they say so. The slab is Ti54Si36, with its lowest 48 atoms held, in a cell of 1.44 nm² by 27.5 Å, with a dipole correction. Its k-mesh is 2×2 shifted for structures and 2×2 shifted for energies, which are extrapolated from a Gaussian smearing of 0.2 eV. Each energy had a search for lower electronic states. rev-vdW-DF2's also tested for a magnet, and the other methods have spin only where it found one. Wavenumbers are with the slab held still, so by the reduced mass the stretch of a bond to one of its atoms is too low, by up to about half where that atom is much the lighter. Reactants and products are each at their lowest found, and apart, from runs that aren't among those timed here. For a metal complex that any cycle doses, a whole silane, H2, O2, O3 and N2O, that is only among the forms in which it lands from the gas. Free molecules and solids were relaxed in rev-vdW-DF2 too, in cells and meshes of their own, and each method has one cutoff for them and the slab. Atoms count as bonded within 1.22 times the sum of their covalent radii plus 0.1 Å, and hollows of different stacking aren't told apart.", "search": "The learned potential PET-MAD began 18 scans and 40 guesses with the bonds half made, and refined the lowest, which it also tried at 24 other places. Another learned potential climbed from 32 copies of the lowest tops. DFT tried 2 of the lowest paths, and a lower one may exist. Moves between sites and conformers are taken to be faster than the step. One calculator jumped between all these structures, which is the likely cause of any warning on its trajectory's energy.", "known_errors": ["Against 15 barriers of small molecules on Ru, Rh, Ir and NiAl, derived from measurements (three are those of functionals that match molecular beams, one of them RPBE), the mean absolute error was 0.41 eV (46% of the mean size) in rev-vdW-DF2, 0.50 (55%) in r²SCAN+rVV10, 0.35 (39%) in optB88-vdW and 0.16 (18%) in RPBE. On average rev-vdW-DF2 put the 7 from the gas 0.56 eV (77%) too low, the 5 splittings on the surface 0.29 eV (31%) too low and the 3 recombinations 0.28 eV (22%) too high. In rev-vdW-DF2, 29 differences between them of over 0.2 eV (0.87 on average) were 58% off, and 86% had the right sign. So rev-vdW-DF2 missed our pass mark (0.2 eV and 25%, with differences under 50% off and 85% right in sign). RPBE met it. Trends between faces are barely tested. No measured case had a halogen, a precursor or a large ligand, or was on Mo or a silicide.", "In all 26 whole reactions that were checked against tabulated enthalpies (of metal halides, carbonyls and RuO₄), all four methods put the way from the gaseous precursor to the film too far uphill, by a mean 1.6 to 1.9 eV a molecule (47% to 57% of the mean size). Their spread doesn't show this error, and how it's shared among the steps is unknown.", "A random 162 steps were searched again on PET-MAD alone, about three times as hard and from another seed. In rev-vdW-DF2 its top was over 0.1 eV lower (about 14% of a typical barrier) in 24, and that much higher in 11. Only 10 of the lower ones were converged saddles that lead to the products, and those were at most 0.5 eV lower.", "As a test of the program alone, VASP made r²SCAN+rVV10 single points on the same structures for 1099 steps of smaller fragments without spin. Its barriers differed from our DFT code's by a mean 0.004 eV (0.6% of their mean size), and by at most 0.03."], "outcome": "The top is a saddle that was converged on DFT's forces, with a negative curvature along its mode. DFT relaxations from its two sides gave the structures before and after it. Those could stop at 0.05 eV/Å, so either may be a shelf and no true minimum.", "top_above_the_reactants_eV": {"rev-vdW-DF2": 0.46, "r²SCAN+rVV10": 0.54, "optB88-vdW": 0.47, "RPBE": 0.74, "range": "0.28 eV, 51% of their mean size (0.08 eV without RPBE)"}, "top_above_the_free_molecule_eV": {"rev-vdW-DF2": -1.36, "r²SCAN+rVV10": -1.38, "optB88-vdW": -1.35, "RPBE": 0.59, "range": "1.97 eV, 168% of their mean size (0.03 eV without RPBE)", "signs": "differ, but only by RPBE's"}, "reaction_energy_eV": {"rev-vdW-DF2": -1.57, "r²SCAN+rVV10": -1.55, "optB88-vdW": -1.44, "RPBE": -0.82, "range": "0.75 eV, 56% of their mean size (0.13 eV without RPBE)", "signs": "agree"}, "rates": {"about": "By transition-state theory, at kT/h over the highest in free energy of the top and the two sides, with no tunnelling, diffusion or count of equivalent paths. Where two fragments meet, a constant is per site, and is to be multiplied by both coverages. The adsorbate's atoms vibrate harmonically on a rigid slab, with imaginary modes and those under 50 cm⁻¹ raised to that, which understates the entropy of what is loosely bound.", "°C": [200, 300, 400], "forward": {"rev-vdW-DF2_zero_point_change_to_the_top_eV": -0.12, "rev-vdW-DF2_prefactor_over_the_top_at_300_°C_per_s": "2.5e+12", "log10_rate_constant_per_s": {"rev-vdW-DF2": [8.7, 9.4, 9.9], "r²SCAN+rVV10": [7.9, 8.7, 9.3], "optB88-vdW": [8.6, 9.3, 9.8], "RPBE": [5.8, 6.9, 7.8], "range": [2.9, 2.5, 2.1], "range_without_RPBE": [0.8, 0.7, 0.6]}}, "backward": {"rev-vdW-DF2_zero_point_change_to_the_top_eV": 0.03, "rev-vdW-DF2_prefactor_over_the_top_at_300_°C_per_s": "1.9e+13", "log10_rate_constant_per_s": {"rev-vdW-DF2": [-8.6, -4.8, -2.0], "r²SCAN+rVV10": [-9.3, -5.3, -2.5], "optB88-vdW": [-7.4, -3.7, -1.2], "RPBE": [-3.6, -0.6, 1.5], "range": [5.7, 4.7, 4.0], "range_without_RPBE": [1.9, 1.6, 1.3]}}, "from_the_gas": {"about": "Of an ideal gas that is trapped at every collision, and then either leaves or takes this step, on 15 sites a nm².", "collisions_per_site_and_s_at_10_Pa": [5600.0, 5100.0, 4700.0], "log10_chance_per_collision": {"rev-vdW-DF2": [0.0, 0.0, 0.0], "r²SCAN+rVV10": [0.0, 0.0, 0.0], "optB88-vdW": [0.0, 0.0, 0.0], "RPBE": [-10.9, -10.0, -9.3], "range": [10.9, 10.0, 9.3], "range_without_RPBE": [0.0, 0.0, 0.0]}}}, "in_rev-vdW-DF2": {"apart": {"Ti(CH3)2Cp2*": "C to 1 Ti (×2); C to 3 Ti; H to 1 Ti", "Ti(cyclo[CCHCHCHCH])(CH3)2(Cp)*": "Ti to 1 Si and 1 Ti; C to 1 Ti (×3); H to 1 Ti (×2); C to 1 Si and 1 Ti; C to 2 Ti (×2)", "H*": "H to 3 Ti"}, "along_the_path": {"before": {"eV_against_the_top_on_the_structures_mesh": -0.45, "parting_C18–H19_Å": 1.15, "bonded": "C to 1 Ti (×2); C to 3 Ti; H to 1 Ti"}, "top": {"eV_against_the_top_on_the_structures_mesh": 0.0, "parting_C18–H19_Å": 1.72, "bonded": "C to 1 Ti (×2); C to 3 Ti; H to 1 Ti"}, "after": {"eV_against_the_top_on_the_structures_mesh": -0.11, "parting_C18–H19_Å": 2.28, "bonded": "C to 1 Ti (×2); C to 3 Ti; H to 1 Ti"}}, "at_the_top": {"bonds_to_the_slab_Å": {"C10–Ti(s)": [2.31], "C16–Ti(s)": [2.29], "C18–Ti(s)": [2.33, 2.34, 2.34], "H19–Ti(s)": [1.85]}, "own_bonds_Å": {"Ti1–C2": 2.22, "Ti1–C6": 2.25, "Ti1–C10": 2.37, "Ti1–C12": 2.49, "C10–C12": 1.43, "Ti1–C14": 2.5, "C12–C14": 1.39, "Ti1–C16": 2.37, "C14–C16": 1.43, "Ti1–C18": 2.35, "C10–C18": 1.47, "C16–C18": 1.48, "Ti1–H19": 1.98, "Ti1–C20": 2.39, "Ti1–C22": 2.38, "C20–C22": 1.42, "Ti1–C24": 2.39, "C22–C24": 1.42, "Ti1–C26": 2.39, "C24–C26": 1.42, "Ti1–C28": 2.41, "C20–C28": 1.42, "C26–C28": 1.42}, "bader_charge_e": -1.06, "bader_charges_e": {"Ti1": 1.67, "C2": -0.32, "C6": -0.34, "C10": -0.31, "C12": -0.1, "C14": -0.06, "C16": -0.32, "C18": -0.59, "C20": -0.14, "C22": -0.15, "C24": -0.11, "C26": -0.11, "C28": -0.12}, "work_function_eV": {"clean": 4.54, "with_it": 4.5}, "d_band_centre_of_the_bonded_atoms_when_clean_eV": 0.95, "moment_of_the_cell_μB": {"clean": 1.9, "with_it": 2.9}, "largest_move_of_a_slab_atom_Å": 0.21, "wavenumbers_cm-1": "417i 48 51 63 76 98 117 170 181 198 203 236 250 259 269 284 288 322 326 364 378 404 429 445 543 586 591 596 602 636 650 669 686 691 747 788 791 801 807 817 830 832 838 892 895 903 960 1008 1015 1016 1048 1055 1060 1077 1089 1108 1132 1133 1240 1250 1304 1365 1368 1371 1374 1398 1403 1410 1425 1430 1431 1433 2902 2910 2981 2984 2989 2991 3010 3017 3110 3128 3134 3138 3154 3157 3167", "structure_Å": "Ti1 0.00 0.00 3.56; C2 1.19 0.86 5.22; H3 1.98 1.51 4.81; H4 0.55 1.48 5.87; H5 1.66 0.08 5.84; C6 -0.29 2.20 3.23; H7 -0.28 2.70 4.21; H8 0.54 2.62 2.63; H9 -1.23 2.45 2.71; C10 0.72 -1.76 2.14; H11 -0.07 -2.50 1.99; C12 1.68 -1.80 3.20; H13 1.82 -2.64 3.89; C14 2.39 -0.61 3.19; H15 3.18 -0.32 3.88; C16 1.89 0.21 2.14; H17 2.10 1.29 2.04; C18 0.81 -0.49 1.41; H19 -0.62 0.40 1.73; C20 -1.90 -1.45 3.57; H21 -2.08 -2.15 2.75; C22 -1.15 -1.71 4.75; H23 -0.64 -2.63 5.00; C24 -1.20 -0.54 5.55; H25 -0.73 -0.41 6.52; C26 -1.96 0.44 4.86; H27 -2.15 1.45 5.19; C28 -2.40 -0.13 3.64; H29 -2.98 0.36 2.87; Ti(s) 0.79 -2.27 -0.11; Ti(s) 2.35 0.42 -0.10; Ti(s) -0.70 0.38 -0.12"}}, "notes": ["Ti(CH3)2Cp2* is taken as it lands from the gas, with no full bond from its Ti to the slab. A form with one may be much lower, and may be the one in which it lands on another face."], "doubts": ["Some of these results are doubtful; see the notes after them."], "notes_on_the_results": {"doubts": ["Ti(CH3)2Cp2* has no spin in r²SCAN+rVV10, which would make the slab a stronger magnet. Its energy includes rev-vdW-DF2's change with spin less the clean slab's, of -0.02 eV.", "Ti(CH3)2Cp2* had the program's warning on its electronic state: unconfirmed state.", "Ti(cyclo[CCHCHCHCH])(CH3)2(Cp)* has no spin in r²SCAN+rVV10, which would make the slab a stronger magnet. Its energy includes rev-vdW-DF2's change with spin less the clean slab's, of -0.02 eV.", "Ti(cyclo[CCHCHCHCH])(CH3)2(Cp)* had the program's warning on its electronic state: unconfirmed state.", "Ti(cyclo[CCHCHCHCH])(CH3)2(Cp)* has a ring that lies on the slab, and holds its Ti by only one carbon, so it's well on the way to splitting.", "H* has no spin in r²SCAN+rVV10, which would make the slab a stronger magnet. Its energy includes rev-vdW-DF2's change with spin less the clean slab's, of -0.03 eV.", "H* had the program's warning on its electronic state: changed order, unconfirmed state.", "The top has no spin in r²SCAN+rVV10, which would make the slab a stronger magnet. Its energy includes rev-vdW-DF2's change with spin less the clean slab's, of -0.02 eV.", "The top had the program's warning on its electronic state: unconfirmed state."]}, "run_times": ["a search for a fragment's poses with the learned potential PET-MAD (119 atoms): 1,800 s on 16 vCPUs (Intel Xeon).", "a search for a step's saddles with the learned potential PET-MAD (119 atoms): 1,982 s on 16 vCPUs (Intel Xeon).", "rev-vdW-DF2 search for a saddle and its ends in our DFT code, with the learned potential PET-MAD choosing the steps (119 atoms): 5,380 s on 16 vCPUs (AMD EPYC).", "rev-vdW-DF2 relaxation of a slab in our DFT code (90 atoms): 550 s on 16 vCPUs (Intel Xeon).", "rev-vdW-DF2 single point on a slab in our DFT code, with a search for lower electronic states, 5 runs (90 to 119 atoms): 37 to 2,083 s each on 16 vCPUs (AMD EPYC, Intel Xeon).", "r²SCAN+rVV10 single point on a slab in our DFT code, with a search for lower electronic states, 2 runs (90 to 119 atoms): 142 to 184 s each on 16 vCPUs (AMD EPYC).", "optB88-vdW single point on a slab in our DFT code, with a search for lower electronic states, 2 runs (90 to 119 atoms): 834 to 2,644 s each on 16 vCPUs (AMD EPYC, Intel Xeon).", "RPBE single point on a slab in our DFT code, with a search for lower electronic states, 2 runs (90 to 119 atoms): 937 to 2,052 s each on 16 vCPUs (AMD EPYC, Intel Xeon).", "searches for saddles and their ends with a learned potential, and not DFT (119 atoms): 16 s on one shared H100.", "rev-vdW-DF2 force constants of an adsorbate by finite differences in our DFT code, 5 runs (119 atoms): 1,262 to 2,332 s each on 16 vCPUs (AMD EPYC)."]}